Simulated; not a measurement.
{"formula": "CaFe2O4", "space_group": "Pnma", "property": "lattice thermal conductivity", "of": {"temperature_K": 600}, "method": {"name": "the phonons' Boltzmann equation with three-phonon, four-phonon and isotope scattering but none by spins, and wave-like tunnelling between branches, on forces from r²SCAN+U", "program": "The DFT code, phono3py 4.13 and FourPhonon 1.3, with our own scripts for the force constants", "known_error": "In our test of r²SCAN near 300 K on 7 crystals with such strongly damped phonons, it was typically a factor of 1.4 from the measured value, and mostly too low. None of those was a metal or a magnet, or held hydrogen."}, "notes": ["The crystal is taken as perfectly ordered, and any mixing of its elements on one kind of site, as in a solid solution, would usually lower the conductivity, and greatly if their masses differ widely.", "The conductivity is a mean over directions, for the perfect lattice as it is at 0 K, whether or not that survives to this temperature.", "The force constants were fitted to the forces in 50 randomly displaced supercells, with Born charges found by perturbation theory with PBEsol+U, on the crystal as relaxed in that, with a U of 3.5 eV on Fe.", "The forces are those of the ferrimagnetic state that was calculated, at 0 K. Heat that the spins carry is left out, and so is their scattering of phonons. That scattering would lower the lattice's part, above all where the spins are disordered. In our test at 300 K, MnF₂, MnO and MnTe, and NiO and Fe₂O₃ with a U, came out at 0.7 to 1.4 times their measured conductivities, but Cr₂O₃ at 3.4 times.", "The strongest bonds set the cubic forces' share, which says little of a loosely held atom.", "The carriers' medians are weighted by the heat that each mode carries, and that of the free path needn't be the product of the other two. These medians follow whichever modes still carry the heat, so more scattering can raise them.", "Branches are counted from the lowest at each wavevector.", "The phonons' mesh has 195 wavevectors, and a listed mode's share of the heat is that of all its equivalent wavevectors together. The modes nearest Γ also stand for the longer waves that the mesh misses, so their shares, and those of the lowest frequencies, depend on the mesh.", "Tunnelling between branches is in the conductivity, and is left out of the shares of the heat and of the medians.", "An element's sites are numbered in the order in which the structure lists them.", "The heat capacity and the diffusivity too are the vibrations' alone.", "Wavevectors q are in the reciprocal axes of the conventional cell.", "The remaining notes are on the crystal's structure and ground state.", "In our tests on oxides, the gap in r²SCAN with a U missed measured ones by 0.5 eV on average, and was about as often too wide as too narrow.", "r²SCAN+U can choose the wrong magnetic order, or give one to a crystal that really has none."], "caution": "Some of these results are doubtful; see the notes after them.", "values": {"conductivity_W_per_m_K": 3.8, "conductivity_by_axis_W_per_m_K": {"a": 3.2, "b": 5.3, "c": 3.1}, "isotopically_pure_conductivity_W_per_m_K": 3.8, "conductivity_in_100_nm_grains_W_per_m_K": 3.4, "conductivity_by_axis_within_one_100_nm_grain_W_per_m_K": {"a": 2.7, "b": 4.7, "c": 2.7}, "frequency_below_which_heat_is_carried_in_100_nm_grains_cm-1": {"50%": 110, "90%": 260}, "percent_of_heat_by_the_lowest_three_branches_in_100_nm_grains": 46, "lattice_thermal_diffusivity_mm2_per_s": 1.1, "isochoric_heat_capacity_MJ_per_m3_K": 3.64, "heat_carriers": {"median_free_path_nm": 10, "median_speed_km_per_s": 3.9, "median_lifetime_ps": 2.3, "percent_of_heat_capacity_that_carries_half_the_heat": 0.75}, "frequency_below_which_heat_is_carried_cm-1": {"50%": 99, "90%": 250}, "percent_of_heat_by_frequency_cm-1": {"0 to 50": 11, "50 to 100": 41, "100 to 150": 19, "150 to 200": 9, "200 to 250": 10, "250 to 300": 4, "300 to 350": 2, "over 350": 3}, "percent_of_heat_by_branch": {"1": 15, "2": 22, "3": 16, "4": 4, "5": 8, "6": 2, "7 to 84": 33}, "modes_that_carry_the_most_heat": [{"branch": 3, "at": "q = (0, 1/13, 0)", "equivalent_wavevectors": 2, "frequency_cm-1": 72, "speed_km_per_s": 8.2, "lifetime_ps": 8.7, "percent_of_heat": 5.1}, {"branch": 3, "at": "q = (1/5, 0, 0)", "equivalent_wavevectors": 2, "frequency_cm-1": 56, "speed_km_per_s": 7.7, "lifetime_ps": 8.6, "percent_of_heat": 3.4}, {"branch": 3, "at": "q = (1/5, 1/13, 0)", "equivalent_wavevectors": 4, "frequency_cm-1": 87, "speed_km_per_s": 7.5, "lifetime_ps": 3.8, "percent_of_heat": 3.1}, {"branch": 2, "at": "q = (1/5, 1/13, 1/3)", "equivalent_wavevectors": 8, "frequency_cm-1": 70, "speed_km_per_s": 4.4, "lifetime_ps": 4.7, "percent_of_heat": 2.6}, {"branch": 2, "at": "q = (1/5, 1/13, 0)", "equivalent_wavevectors": 4, "frequency_cm-1": 54, "speed_km_per_s": 4.7, "lifetime_ps": 7.8, "percent_of_heat": 2.4}, {"branch": 2, "at": "q = (1/5, 0, 0)", "equivalent_wavevectors": 2, "frequency_cm-1": 32, "speed_km_per_s": 4.3, "lifetime_ps": 19, "percent_of_heat": 2.4}, {"branch": 2, "at": "q = (0, 1/13, 1/3)", "equivalent_wavevectors": 4, "frequency_cm-1": 61, "speed_km_per_s": 4.3, "lifetime_ps": 7.2, "percent_of_heat": 2.3}, {"branch": 5, "at": "q = (1/5, 1/13, 1/3)", "equivalent_wavevectors": 8, "frequency_cm-1": 116, "speed_km_per_s": 6.4, "lifetime_ps": 1.8, "percent_of_heat": 2.1}], "heat_capacity_weighted_anharmonic_linewidth_percent_of_frequency": 5.2, "cubic_forces_at_classical_thermal_displacements_percent_of_harmonic": 21, "four_phonon_percent_of_heat_carrying_phonons_scattering": 9, "tunnelling_percent_of_conductivity": 24}, "structure": {"cell": {"a": 9.228, "b": 3.021, "c": 10.714}, "sites": [["Ca", "4c", 0.2437, 0.25, 0.1545], ["Fe", "4c", 0.0664, 0.25, 0.3877], ["Fe", "4c", 0.082, 0.25, 0.895], ["O", "4c", 0.0822, 0.25, 0.5737], ["O", "4c", 0.2927, 0.25, 0.8367], ["O", "4c", 0.3803, 0.25, 0.5244], ["O", "4c", 0.4759, 0.25, 0.2825]], "relaxed_in": "r²SCAN+U (U = 2.5 eV on Fe)", "starting_structure": "a calculated one from the Materials Project"}, "ground_state": {"method": "r²SCAN+U", "program": "dft", "energy_above_hull_meV_per_atom": 0, "magnetic_order": "ferrimagnetic"}, "notes_on_the_results": {"notes": ["The conductivity would be 8% higher without four-phonon scattering, and 1% lower in the relaxation-time approximation.", "Our own correction for the longest sound waves, which phono3py's mesh samples poorly, gives 12% of the conductivity.", "The grains' walls are taken to scatter every phonon. The conductivity in grains includes 0.91 W/(m K) of tunnelling, which was calculated again with the walls' scattering added to the modes' widths. The values by axis within one grain include tunnelling.", "Tunnelling isn't calculated again for the mean values without four-phonon scattering and with one isotope of each element, but is held at 0.90 W/(m K).", "By the fitted force constants, the lowest optical mode at Γ is 97 cm⁻¹, moving the atoms mostly along b, with 84% of its kinetic energy on Fe (83% on Fe1) and 11% on O; and the lowest mode of the waves that double the cell, at q = (0, 0, 1/2), is 65 cm⁻¹, moving the atoms mostly along b, with 59% of its kinetic energy on Fe (35% on Fe1 and 24% on Fe2), 24% on O and 17% on Ca. A mode can be low because its atoms are heavy, so these shares needn't show which atom is held most loosely.", "At 600 K its phonons are strongly damped. Heat then also shifts their frequencies, which is left out, and can change the value by a third or more.", "A separate calculation of its harmonic spectrum, by frozen waves, found no imaginary mode at its own wavevectors.", "The remaining notes are on the crystal's structure and ground state.", "Its opposed Fe moments are equal, as in an antiferromagnet, and it counts as ferrimagnetic only because no symmetry relates their sites."]}, "run_times": {"this_property": ["Drawing of randomly displaced supercells: 3 s on 4 vCPUs (AMD EPYC).", "r²SCAN+U single point, 54 runs (spin-polarised): from 31 s (84 atoms, 2×2×2 k-mesh) to 2.4 min (140 atoms, 12 k-points) on 16 vCPUs (AMD EPYC), summing to 70 min.", "PBEsol+U single point (28 atoms, 32 k-points, spin-polarised): 23 s on 4 vCPUs (AMD EPYC).", "PBEsol+U single point (28 atoms, 132 k-points, spin-polarised): 20 s on 16 vCPUs (AMD EPYC).", "PBEsol+U relaxation (28 atoms, 32 k-points, spin-polarised, 5 steps): 14 s on 16 vCPUs (AMD EPYC).", "PBEsol+U single point with band energies, 2 runs (28 atoms, 132 k-points, spin-polarised): 23 s (bands at 16 k-points) and 38 s (bands at 76 k-points) on 16 vCPUs (AMD EPYC).", "PBEsol+U DFPT permittivity and Born charges with their ground state (28 atoms, 84 k-points, further k-points of its own for the field's response, spin-polarised): 3.1 min on 16 vCPUs (AMD EPYC).", "phono3py and FourPhonon, phonon Boltzmann transport with three-phonon scattering and randomly sampled four-phonon processes, after a fit of force constants to given forces (28 atoms, 195 three-phonon q-points): 8.2 min on 16 vCPUs (AMD EPYC).", "Together these used 22 vCPU-hours."]}}